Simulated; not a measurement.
{"formula": "IrSb2", "space_group": "P2_1/c", "property": "Seebeck coefficient against doping and temperature", "of": {"carriers": "electrons"}, "method": {"name": "Boltzmann equation at a constant relaxation time, on r²SCAN's bands with spin–orbit coupling", "program": "Our DFT code and BoltzTraP2 26.3.1", "known_error": "In our tests on 18 doped crystals with gaps under 1 eV in r²SCAN, it missed 76 measured coefficients by 24 μV/K in the median, and nine in ten by under 100."}, "notes": ["BoltzTraP2 interpolated the bands from 572 k-points that symmetry leaves distinct, and misses further points near the edges by about 2 meV.", "In an intermetallic compound of a transition metal, HSE06 can make the gap far too wide.", "The undoped values hang on the gap, and the coefficient above all on the assumption that electrons and holes have the same relaxation time. At 300 K they hold only for a perfect crystal, since a real one's defects can outnumber so few carriers. At 300 K the coefficient can be tens of μV/K off, since the sums count no state over 18 kT from the Fermi level.", "Each mass is that of one parabolic band with as many electrons and the same conductivity or Seebeck coefficient. Those are of the electrons alone, and count the undoped crystal's own among them.", "The values without an axis are for grains of all orientations side by side. In so low a symmetry the axes are the conductivity's principal ones, which are found anew at each doping and temperature.", "While one sign of carrier conducts, the coefficient depends on how the relaxation time changes with energy, and not on its length. The second set of values has scattering in proportion to the density of states, which in doped crystals missed measurements by more, nearly always falling short, and sometimes had the wrong sign.", "The highest power factor is sought among the dopings of 10¹⁷ to 10²¹ per cm³ that give the coefficient the carriers' own sign, and leave the Fermi level within 0.5 eV of the gap.", "Doping only moves the Fermi level in the static crystal's bands, which is crude at 10²¹ per cm³. Phonon drag and polarons are left out, and whether the crystal can be so doped or so heated isn't calculated."], "caution": "Some of these results are doubtful; see the notes after them.", "structure": {"cell": {"a": 6.647, "b": 6.594, "c": 6.746, "beta": 114.76}, "sites": [["Ir", "4e", 0.2287, 0.0007, 0.21], ["Sb", "4e", 0.1555, 0.6372, 0.3225], ["Sb", "4e", 0.3505, 0.1338, 0.6223]], "relaxed_in": "r²SCAN", "starting_structure": "a calculated one from the Materials Project"}, "values": {"net_doping_per_cm3": [1e+18, 1e+19, 1e+20, 1e+21], "seebeck_coefficient_microvolt_per_K": {"300 K": [-617, -421, -234, -81], "600 K": [-265, -503, -317, -132], "900 K": [91, -138, -345, -164]}, "seebeck_coefficient_with_scattering_by_density_of_states_microvolt_per_K": {"300 K": [-528, -332, -160, -55], "600 K": [44, -431, -262, -106], "900 K": [237, 70, -294, -144]}, "seebeck_coefficient_by_axis_microvolt_per_K": {"best conducting": {"300 K": [-607, -410, -224, -73], "600 K": [-518, -499, -306, -124], "900 K": [212, -316, -343, -156]}, "second": {"300 K": [-642, -445, -256, -96], "600 K": [-34, -512, -335, -143], "900 K": [-183, -14, -346, -170]}, "third": {"300 K": [-628, -431, -243, -85], "600 K": [-80, -506, -326, -141], "900 K": [218, -1, -348, -177]}}, "conductivity_over_relaxation_time_1e18_per_ohm_m_s": {"300 K": [0.035, 0.35, 3.4, 33], "600 K": [0.059, 0.33, 3.2, 31], "900 K": [0.68, 0.69, 3.1, 29]}, "conductivity_over_relaxation_time_by_axis_1e18_per_ohm_m_s": {"best conducting": {"300 K": [0.066, 0.66, 6.4, 55], "600 K": [0.081, 0.57, 5.6, 50], "900 K": [0.86, 0.87, 5.1, 46]}, "second": {"300 K": [0.021, 0.21, 2.2, 26], "600 K": [0.058, 0.24, 2.4, 25], "900 K": [0.63, 0.72, 2.5, 24]}, "third": {"300 K": [0.017, 0.17, 1.7, 17], "600 K": [0.038, 0.17, 1.7, 17], "900 K": [0.54, 0.48, 1.7, 16]}}, "undoped_seebeck_coefficient_microvolt_per_K": {"300 K": 403, "600 K": 192, "900 K": 116}, "undoped_seebeck_coefficient_with_scattering_by_density_of_states_microvolt_per_K": {"300 K": 690, "600 K": 394, "900 K": 251}, "undoped_seebeck_coefficient_by_axis_microvolt_per_K": {"best conducting": {"300 K": 800, "600 K": 378, "900 K": 236}, "second": {"300 K": -442, "600 K": -238, "900 K": -164}, "third": {"300 K": 703, "600 K": 355, "900 K": 239}}, "undoped_conductivity_over_relaxation_time_1e18_per_ohm_m_s": {"300 K": 5.9e-05, "600 K": 0.057, "900 K": 0.69}, "undoped_conductivity_over_relaxation_time_by_axis_1e18_per_ohm_m_s": {"best conducting": {"300 K": 7.8e-05, "600 K": 0.076, "900 K": 0.89}, "second": {"300 K": 5.3e-05, "600 K": 0.05, "900 K": 0.62}, "third": {"300 K": 4.7e-05, "600 K": 0.045, "900 K": 0.55}}, "undoped_carriers_of_each_sign_per_cm3": {"300 K": 550000000000000.0, "600 K": 5.8e+17, "900 K": 8.1e+18}, "fermi_level_above_the_conduction_band_bottom_eV": {"300 K": [-0.11, -0.05, 0.02, 0.13], "600 K": [-0.28, -0.17, -0.05, 0.12], "900 K": [-0.32, -0.28, -0.13, 0.09]}, "conductivity_mass_in_electron_masses": {"300 K": [0.82, 0.82, 0.82, 0.87], "600 K": [0.86, 0.86, 0.87, 0.92], "900 K": [0.92, 0.92, 0.93, 0.98]}, "seebeck_mass_in_electron_masses": {"300 K": [2.6, 2.6, 2.8, 2.8], "600 K": [2.7, 2.7, 2.7, 2.6], "900 K": [2.5, 2.5, 2.5, 2.3]}, "highest_power_factor_over_relaxation_time_1e10_W_per_m_K2_s": {"300 K": 25, "600 K": 56, "900 K": 78}, "doping_at_that_power_factor_per_cm3": {"300 K": 4e+20, "600 K": 7e+20, "900 K": 9e+20}, "seebeck_coefficient_at_that_power_factor_microvolt_per_K": {"300 K": -136, "600 K": -162, "900 K": -174}, "gap_of_these_bands_eV": 0.59}, "ground_state": {"method": "r²SCAN", "program": "our DFT code", "energy_above_hull_meV_per_atom": 0, "magnetic_order": "none"}, "notes_on_the_results": {"notes": ["The undoped crystal's own electrons and holes change the coefficient by 10 μV/K or more up to 10¹⁸ per cm³ at 600 K and up to 10²⁰ at 900 K, and the second set's often at heavier doping and lower temperature too. Those values, of which some even have their sign reversed, hang on the gap, and on giving electrons and holes the same relaxation time. HSE06 gives these bands a gap of 0.81 eV.", "The bands have a gap of 0.59 eV, against a gap of 0.56 eV without spin–orbit coupling.", "Within 0.3 eV of their bottom, the conduction bands have minima at a point near k = (0.05, 0, 0.18) (2 valleys), at a point near k = (0.22, 0.42, 0.23) (2 valleys, 0.04 eV higher), at a point near k = (0.25, 0.5, 0.28) (2 valleys, 0.09 eV higher) and at the zone-boundary point k = (0.5, 0.5, −0.5) (one valley, 0.13 eV higher). Here k is in the reciprocal axes of the conventional cell. Valleys with a barrier of under 15 meV between them count as one.", "The remaining notes are on the crystal's structure and ground state.", "An estimate puts this formula's other structure higher. It rests on a stored DFT result in ABINIT's r²SCAN, shifted by a fit to the scale of our DFT code's r²SCAN. Only the shift depends on a structure that a learned potential relaxed.", "Without spin–orbit coupling, a narrow gap in r²SCAN of a compound of Sb, Te, Hg or Tl can be too wide as well as too narrow."]}, "run_times": {"this_property": ["Our DFT code, r²SCAN+SOC single point with band energies, 5 runs (12 atoms, 72 k-points): from 40 s (bands at 48 k-points) to 77 s (bands at 147 k-points) on 16 vCPUs (AMD EPYC), summing to 5.2 min.", "BoltzTraP2, band interpolation and Boltzmann transport (12 atoms, 10 bands, 572 irreducible k-points): 8 s on 4 vCPUs (AMD EPYC).", "BoltzTraP2, band interpolation and search for valleys (12 atoms, 10 bands, 572 irreducible k-points): 6 s on 4 vCPUs (AMD EPYC).", "Together these used 84 vCPU-minutes."]}}